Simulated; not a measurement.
{"formula": "SrAg2MgF6", "space_group": "P2_1/c", "property": "Seebeck coefficient against doping and temperature", "of": {"carriers": "holes"}, "method": {"name": "Boltzmann equation at a constant relaxation time, on r²SCAN's bands with spin–orbit coupling", "program": "The DFT code and BoltzTraP2 26.3.1", "known_error": "In our only tests with gaps over 1 eV in r²SCAN, on three oxides and TiCoSb, whose gaps reach 2.2 eV, it fell short of all 14 measured coefficients, typically by a third. Our checks add no k-points between the lines that a note describes, so a value can occasionally be off by several times what they show, above all where many bands cross near an edge, as in a supercell."}, "notes": ["Each mass is that of one parabolic band with as many holes and the same conductivity or Seebeck coefficient.", "While one sign of carrier conducts, the coefficient depends on how the relaxation time changes with energy, and not on its length. The second set of values has scattering in proportion to the density of states, which in doped crystals missed measurements by more, nearly always falling short, and sometimes had the wrong sign.", "Doping only moves the Fermi level in the static crystal's bands, which is crude at 10²¹ per cm³. Phonon drag and polarons are left out, and whether the crystal can be so doped or so heated isn't calculated.", "The remaining notes are on the crystal's structure and ground state.", "r²SCAN puts Cu's and Ag's filled d levels too high, so such a compound's gap is typically 1 to 2 eV too narrow, and can close."], "caution": "Some of these results are doubtful; see the notes after them.", "values": {"net_doping_per_cm3": [1e+18, 1e+19, 1e+20, 1e+21], "seebeck_coefficient_microvolt_per_K": {"300 K": [795, 597, 398, 201], "600 K": [837, 639, 440, 240], "900 K": [863, 664, 466, 266]}, "seebeck_coefficient_with_scattering_by_density_of_states_microvolt_per_K": {"300 K": [759, 561, 363, 170], "600 K": [819, 621, 422, 223], "900 K": [850, 652, 453, 254]}, "seebeck_coefficient_by_axis_microvolt_per_K": {"best conducting": {"300 K": [806, 608, 409, 211], "600 K": [838, 639, 441, 240], "900 K": [856, 657, 458, 258]}, "second": {"300 K": [771, 572, 374, 173], "600 K": [829, 630, 432, 234], "900 K": [871, 672, 474, 276]}, "third": {"300 K": [830, 632, 435, 250], "600 K": [897, 698, 500, 302], "900 K": [935, 736, 538, 340]}}, "conductivity_over_relaxation_time_1e18_per_ohm_m_s": {"300 K": [0.0018, 0.018, 0.18, 1.7], "600 K": [0.001, 0.01, 0.1, 0.98], "900 K": [0.00069, 0.0069, 0.069, 0.66]}, "conductivity_over_relaxation_time_by_axis_1e18_per_ohm_m_s": {"best conducting": {"300 K": [0.0036, 0.036, 0.36, 3.4], "600 K": [0.0022, 0.022, 0.22, 2.1], "900 K": [0.0014, 0.014, 0.14, 1.3]}, "second": {"300 K": [0.0017, 0.017, 0.17, 1.5], "600 K": [0.00086, 0.0086, 0.086, 0.79], "900 K": [0.00057, 0.0057, 0.057, 0.54]}, "third": {"300 K": [0.00011, 0.0011, 0.011, 0.1], "600 K": [9.2e-05, 0.00092, 0.0092, 0.091], "900 K": [8.3e-05, 0.00083, 0.0083, 0.082]}}, "fermi_level_below_the_valence_band_top_eV": {"300 K": [-0.19, -0.13, -0.07, 0.0], "600 K": [-0.43, -0.31, -0.19, -0.07], "900 K": [-0.68, -0.51, -0.33, -0.14]}, "conductivity_mass_in_electron_masses": {"300 K": [16, 16, 16, 17], "600 K": [27, 27, 27, 29], "900 K": [41, 41, 41, 43]}, "seebeck_mass_in_electron_masses": {"300 K": [10, 10, 10, 9.7], "600 K": [7.2, 7.2, 7.1, 6.7], "900 K": [5.8, 5.8, 5.8, 5.6]}, "highest_power_factor_over_relaxation_time_1e10_W_per_m_K2_s": {"300 K": 6.7, "600 K": 5.7, "900 K": 4.6}, "doping_at_that_power_factor_per_cm3": {"300 K": 1e+21, "600 K": 1e+21, "900 K": 1e+21}, "seebeck_coefficient_at_that_power_factor_microvolt_per_K": {"300 K": 201, "600 K": 240, "900 K": 266}, "gap_of_these_bands_eV": 2.6}, "structure": {"cell": {"a": 5.778, "b": 5.971, "c": 10.028, "beta": 124.09}, "sites": [["Ag", "4e", 0.2703, 0.0556, 0.7509], ["Sr", "2a", 0, 0, 0], ["Mg", "2d", 0.5, 0, 0.5], ["F", "4e", 0.1578, 0.0559, 0.2779], ["F", "4e", 0.2839, 0.6774, 0.0599], ["F", "4e", 0.4027, 0.2238, 0.0712]], "relaxed_in": "r²SCAN", "starting_structure": "a calculated one from the Alexandria database"}, "ground_state": {"method": "r²SCAN", "program": "dft", "energy_above_hull_meV_per_atom": 65, "magnetic_order": "none"}, "notes_on_the_results": {"notes": ["The holes are so heavy that they may hop rather than move in bands, which the calculation assumes.", "The bands have a gap of 2.60 eV, against a gap of 2.68 eV without spin–orbit coupling.", "Within 0.3 eV of their top, the valence bands have maxima at the zone-boundary point k = (0.5, 0, 0) (one valley), at the zone-boundary point k = (0.5, 0, −0.5) (one valley, 0.02 eV lower), at the zone-boundary point k = (0, 0.5, 0) (one valley, 0.11 eV lower), at the zone-boundary point k = (0, 0.5, 0.5) (one valley, shared by 2 bands, 0.15 eV lower) and further off at other points. Here k is in the reciprocal axes of the conventional cell. Valleys with a barrier of under 15 meV between them count as one. Where two bands cross, the interpolation can make the crossing look like a valley.", "The sums count the calculated bands' states within 1.2 eV of the band edges, with BoltzTraP2's limit on the Fermi function's argument (fd._FD_XMAX) set to 60. For the second set, our script finds the mean squared velocity at each energy in bins of 0.005 meV, on up to eight randomly shifted k-meshes.", "BoltzTraP2 interpolated the bands from 844 k-points that symmetry leaves distinct, and misses further points near the edges by about 1 meV. The crystal's lattice planes lie up to 8.3 Å apart, so each k-point near a band edge was put on a line of 16 across the zone, at right angles to those planes. As a check, the sums were repeated with lines of half as many, and with a Fourier series that is smoother from one line to the next, each time with other random shifts. That changes the given tables of Seebeck coefficients and conductivities by 2% or less, with a coefficient's size taken as at least 86 μV/K and at most 500.", "The values without an axis are for grains of all orientations side by side. In so low a symmetry the axes are the conductivity's principal ones, which are found anew at each doping and temperature. It can conduct under 5% as well along the third as it does at best, so the coefficient there is of little use.", "The highest power factor is sought among the dopings of 10¹⁷ to 10²¹ per cm³ that give the coefficient the carriers' own sign, and leave the Fermi level within 0.5 eV of the gap. At 300, 600 and 900 K it is still rising at one of those limits."]}, "run_times": {"this_property": ["r²SCAN+SOC single point with band energies, 3 runs (20 atoms, 36 k-points): from 21 s (bands at 42 k-points) to 63 s (bands at 82 k-points) on 16 vCPUs, summing to 2.1 min.", "r²SCAN+SOC single point with band energies, 4 runs (20 atoms, 36 k-points): from 84 s to 4.6 min (both of those: bands at 180 k-points) on 16 vCPUs (Intel Xeon), summing to 12 min.", "BoltzTraP2, band interpolation and Boltzmann transport, 3 runs (20 atoms, 22 bands): from 18 s (425 irreducible k-points) to 30 s (844 irreducible k-points) on 4 vCPUs (AMD EPYC), summing to 72 s.", "BoltzTraP2, band interpolation and search for valleys (20 atoms, 22 bands, 129 irreducible k-points): 5 s on 4 vCPUs (Intel Xeon).", "Together these used 3.9 vCPU-hours."]}}